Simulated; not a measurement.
{"case": "Cl as an interstitial at the interface of In₀.₂₅Ga₀.₇₅As on GaAs(001)", "method": "The results below are calculated by density functional theory, and not measured. Each follows the name of its functional. The learned potential PET-MAD relaxed 134 starting structures. From its lowest, the roomiest holes, forms found in other regions and displacements of the best, r²SCAN in our DFT code (PAW, 500 eV, Gaussian smearing of 0.1 eV) relaxed 42 to 0.02 eV/Å on a shifted 3×3 k-mesh, and gave the listed sites' values on 7×7. The cell keeps the clean superlattice's size. HSE06, also in our DFT code, ran on the whole cell at r²SCAN's structures. Its value is its difference from r²SCAN on 2×2, added to r²SCAN's. Taking that on 2×2 with another shift instead moves the energies and shifts that are given by up to 0.10 eV. Band edges are the bulk crystal's in the same functional, placed in the cell by the potential at its atoms. A site has spin only where a moment is given, but HSE06 also allows it on the others that have no wide gap. Nothing has spin–orbit coupling.", "check_against_measurements": "Eight partition energies, of B, P and As between Si or Ge and SiGe and of Be and Zn at junctions on GaAs and InP, were compared with values worked out from measured concentrations, after scaling to the measured alloy where that differed. r²SCAN had the preferred side right in all eight and missed them by 0.05 eV (root mean square), and HSE06 by 0.07 eV, against 0.12 eV for guessing no preference. Arsenic was tested only against Ge, and the values on Si are means over two ordered alloys, of which that with 25% Ge gave P no preference. No measurement tested the segregation energies to the interface itself, the shifts, the offsets, any interstitial, any other dopant or host, or any other sort of junction.", "numerical_checks": "In 13 cases at such junctions, r²SCAN single points in VASP came within 0.02 eV of our DFT code's for one segregation energy each and any shift, and a finer k-mesh moved those by up to 0.02 eV. A longer search found no lower site for that energy. In eight more, with Li, Na, Cu, Br, Tl, Pb, Sc and Cd, r²SCAN in VASP came within 0.03 eV.", "limits": "This is one ordered interface at 0 K, with one dopant atom in each cell. It has no steps, dislocations, vacancies, clusters or second phases, which can dominate a real sample, and nothing tests whether so much of the dopant would dissolve.", "interface": "Calculated figures here are r²SCAN's, unless another method is named. The cell is a coherent (001) superlattice of 28 Å of GaAs and 29 Å of In₀.₂₅Ga₀.₇₅As, in the zinc-blende structure, at r²SCAN's lattice constant of GaAs (a = 5.667 Å). The In₀.₂₅Ga₀.₇₅As is compressed by 2.0% in the plane. The In₀.₂₅Ga₀.₇₅As is an ordered stand-in for the random alloy, in which every As has one In and three Ga neighbours. Its cation planes are alternately half In and pure Ga, and the boundary is taken at the plane of Ga before the first with In. The atoms and the period were relaxed in r²SCAN from the ideal lattice's sites. No intermixed or stepped interface was tried, and there are no dislocations.", "definitions": "The segregation energy is that of the cell with Cl on the lowest site found at the interface, less that with it on the lowest found in one side's interior, both as an interstitial. It is negative where the dopant prefers the interface, which reaches from about 3.5 Å under the boundary to 3.7 Å over it. The boundary is the height at which GaAs, below, meets In₀.₂₅Ga₀.₇₅As. The energies in sites count from that lowest site at the interface. Every cell is neutral and has one dopant, so in an interior too the dopants form a sheet. Its carriers can pass to the other side, 1 to 2 nm away, so that reference isn't a bulk crystal's at a set Fermi level. The shift is the rise that the dopant gives to the bands of In₀.₂₅Ga₀.₇₅As against those of GaAs, from the electrostatic potential at each side's deep atoms, followed along its slope to the boundary. Only one of the cell's two interfaces is doped. An offset is the edge of In₀.₂₅Ga₀.₇₅As less that of GaAs. It wasn't tried in place of As, Ga or In, where it may lie lower.", "warnings": ["There is no value at a lower density, so how far the results are from a lone dopant's is untested.", "Some of these results are doubtful; see the notes after them."], "dopant_density_in_1e14_per_cm2": 1.56, "segregation_energy_eV": {"from the interior of GaAs": {"r2SCAN": null, "HSE06": null}, "from the interior of In₀.₂₅Ga₀.₇₅As": {"r2SCAN": null, "HSE06": null}}, "band_offset_shift_eV": {"r2SCAN": null, "HSE06": null}, "lowest_site_at_the_interface": {"relaxed_in": "r2SCAN", "place": "the interface", "sort": "as an interstitial", "height_over_the_boundary_A": 3.1, "neighbours": "1 Ga at 2.22 Å, 1 As at 2.71 Å and 1 In at 2.80 Å", "largest_move_of_another_atom_A": 1.1, "moment_muB": {"r2SCAN": 1.0}}, "partition_energy_eV": {"inside In₀.₂₅Ga₀.₇₅As less inside GaAs": {"r2SCAN": null, "HSE06": null}}, "band_offsets_eV": {"r2SCAN": {"clean": {"valence": 0.11, "conduction": -0.23}}, "HSE06": {"clean": {"valence": 0.12, "conduction": -0.24}}}, "sites": [{"relaxed_in": "r2SCAN", "place": "the interior of GaAs", "sort": "as an interstitial", "height_over_the_boundary_A": -14.0, "neighbours": "1 Ga at 2.20 Å", "largest_move_of_another_atom_A": 1.0, "moment_muB": {"r2SCAN": 1.0}, "counts_as_the_interface": false, "energy_eV": {"r2SCAN": 0.46, "HSE06": 0.41}}, {"relaxed_in": "r2SCAN", "place": "the interface", "sort": "as an interstitial", "height_over_the_boundary_A": -2.7, "neighbours": "1 Ga at 2.20 Å", "largest_move_of_another_atom_A": 1.0, "moment_muB": {"r2SCAN": 1.0}, "counts_as_the_interface": true, "energy_eV": {"r2SCAN": 0.51}, "band_offset_shift_eV": {"r2SCAN": -0.04}}, {"relaxed_in": "r2SCAN", "place": "the interface", "sort": "as an interstitial", "height_over_the_boundary_A": -0.1, "neighbours": "1 Ga at 2.21 Å", "largest_move_of_another_atom_A": 1.0, "moment_muB": {"r2SCAN": 1.0}, "counts_as_the_interface": true, "energy_eV": {"r2SCAN": 0.31}, "band_offset_shift_eV": {"r2SCAN": -0.06}}, {"relaxed_in": "r2SCAN", "place": "the interface", "sort": "as an interstitial", "height_over_the_boundary_A": 1.5, "neighbours": "1 In at 2.54 Å and 3 Ga at 2.58 to 2.59 Å", "counts_as_the_interface": true, "energy_eV": {"r2SCAN": 0.78}, "band_offset_shift_eV": {"r2SCAN": null}}, {"relaxed_in": "r2SCAN", "place": "the interface", "sort": "as an interstitial", "height_over_the_boundary_A": 3.1, "neighbours": "1 Ga at 2.22 Å, 1 As at 2.71 Å and 1 In at 2.80 Å", "largest_move_of_another_atom_A": 1.1, "moment_muB": {"r2SCAN": 1.0}, "counts_as_the_interface": true, "energy_eV": {"r2SCAN": 0.0, "HSE06": 0.0}, "band_offset_shift_eV": {"r2SCAN": null, "HSE06": null}}, {"relaxed_in": "r2SCAN", "place": "the interior of In₀.₂₅Ga₀.₇₅As", "sort": "as an interstitial", "height_over_the_boundary_A": 14.5, "neighbours": "1 Ga at 2.22 Å, 1 As at 2.72 Å and 1 In at 2.80 Å", "largest_move_of_another_atom_A": 1.1, "moment_muB": {"r2SCAN": 1.0}, "counts_as_the_interface": false, "energy_eV": {"r2SCAN": -0.07, "HSE06": -0.06}}], "change_in_an_electrons_potential_energy": {"about": "In r²SCAN, with the dopant on that lowest site: the median over the other atoms in slices of 4 Å, against the deep atoms of GaAs.", "height_over_the_boundary_A": [-26, -22, -18, -14, -10, -6, -2, 1, 6, 10, 14, 18, 22, 26, 29], "eV": [0.02, 0.01, 0.01, 0.0, -0.01, -0.02, -0.03, -0.06, 0.02, 0.06, 0.06, 0.05, 0.05, 0.04, 0.03]}, "why_null": ["For r²SCAN's segregation energy from GaAs, HSE06's segregation energy from GaAs, r²SCAN's segregation energy from In₀.₂₅Ga₀.₇₅As, HSE06's segregation energy from In₀.₂₅Ga₀.₇₅As, r²SCAN's shift, HSE06's shift and a shift in sites: the low forms of this sort at the interface all bond across the cell, and the site that is left lies so far above them that it may not be a lone dopant's lowest.", "For r²SCAN's partition energy and HSE06's partition energy: the low forms of this sort in the interior of In₀.₂₅Ga₀.₇₅As all bond across the cell, and the site that is left lies so far above them that it may not be a lone dopant's lowest.", "For a shift in sites: the doped cell has a partly filled band or bent bands, so that the shift depends on where it's read."], "structures": {"about": "Cartesian positions in Å, both relaxed in r²SCAN. The doped one has the lowest site at the interface, and began with the dopant in a hole of the clean one. Atoms count from 1.", "cell": [[8.0147, 0.0, 0.0], [0.0, 8.0147, 0.0], [0.0, 0.0, 57.7388]], "boundary_z": 27.62, "clean": ["As 4.007 2.028 0.699", "As -0.001 6.035 0.699", "As 4.007 5.987 0.699", "As -0.001 1.980 0.699", "Ga -0.001 0.000 2.137", "Ga 4.007 4.008 2.137", "Ga 4.007 0.000 2.095", "Ga -0.001 4.007 2.095", "As 2.012 0.000 3.533", "As 6.020 4.007 3.533", "As 6.001 0.000 3.533", "As 1.994 4.007 3.533", "Ga 2.003 2.004 4.950", "Ga 6.010 6.011 4.950", "Ga 2.003 6.011 4.950", "Ga 6.011 2.004 4.950", "As 4.007 2.006 6.367", "As 0.000 6.014 6.367", "As 4.007 6.008 6.367", "As 0.000 2.001 6.367", "Ga 0.000 0.000 7.786", "Ga 4.007 4.007 7.786", "Ga 4.007 0.000 7.781", "Ga -0.001 4.007 7.781", "As 2.004 0.000 9.200", "As 6.011 4.007 9.201", "As 6.010 0.000 9.201", "As 2.002 4.007 9.201", "Ga 2.003 2.003 10.618", "Ga 6.010 6.011 10.617", "Ga 2.003 6.011 10.617", "Ga 6.011 2.004 10.618", "As 4.007 2.003 12.034", "As 0.000 6.011 12.034", "As 4.007 6.010 12.034", "As 0.000 2.003 12.034", "Ga 0.000 0.000 13.451", "Ga 4.007 4.007 13.451", "Ga 4.007 -0.001 13.451", "Ga 0.000 4.007 13.451", "As 2.003 -0.001 14.868", "As 6.010 4.007 14.868", "As 6.011 0.000 14.868", "As 2.004 4.007 14.868", "Ga 2.003 2.003 16.285", "Ga 6.011 6.011 16.285", "Ga 2.003 6.010 16.285", "Ga 6.011 2.003 16.285", "As 4.007 2.002 17.702", "As 0.000 6.009 17.702", "As 4.007 6.011 17.702", "As 0.000 2.004 17.702", "Ga 0.000 -0.001 19.116", "Ga 4.007 4.007 19.117", "Ga 4.007 -0.001 19.121", "Ga 0.000 4.006 19.121", "As 2.001 -0.001 20.536", "As 6.008 4.007 20.536", "As 6.013 -0.001 20.536", "As 2.006 4.006 20.536", "Ga 2.003 2.003 21.953", "Ga 6.011 6.010 21.953", "Ga 2.003 6.010 21.952", "Ga 6.010 2.003 21.953", "As 4.007 1.994 23.369", "As -0.001 6.001 23.369", "As 4.007 6.020 23.369", "As -0.001 2.012 23.369", "Ga -0.001 -0.001 24.765", "Ga 4.007 4.007 24.765", "Ga 4.006 0.000 24.808", "Ga -0.001 4.007 24.808", "As 1.979 0.000 26.203", "As 5.986 4.007 26.203", "As 6.034 -0.001 26.203", "As 2.027 4.007 26.203", "Ga 2.003 2.003 27.622", "Ga 6.010 6.011 27.622", "Ga 2.002 6.011 27.622", "Ga 6.010 2.003 27.622", "As 4.006 1.900 29.031", "As -0.001 5.907 29.031", "As 4.006 6.116 29.031", "As -0.001 2.108 29.031", "In -0.002 0.000 30.529", "In 4.005 4.008 30.529", "Ga 4.006 0.001 30.583", "Ga -0.002 4.008 30.583", "As 2.067 0.001 32.084", "As 6.074 4.008 32.084", "As 5.945 0.001 32.084", "As 1.937 4.008 32.084", "Ga 2.002 2.005 33.498", "Ga 6.009 6.012 33.498", "Ga 2.002 6.012 33.497", "Ga 6.009 2.004 33.498", "As 4.006 1.923 34.911", "As -0.002 5.930 34.911", "As 4.005 6.093 34.911", "As -0.002 2.086 34.911", "In -0.001 0.001 36.434", "In 4.006 4.009 36.435", "Ga 4.006 0.001 36.441", "Ga -0.002 4.008 36.442", "As 2.079 0.001 37.966", "As 6.086 4.008 37.966", "As 5.934 0.001 37.965", "As 1.926 4.008 37.966", "Ga 2.003 2.005 39.379", "Ga 6.010 6.012 39.380", "Ga 2.002 6.012 39.379", "Ga 6.010 2.004 39.379", "As 4.006 1.927 40.793", "As -0.001 5.934 40.793", "As 4.006 6.090 40.793", "As -0.001 2.083 40.793", "In 0.000 0.001 42.320", "In 4.008 4.008 42.320", "Ga 4.007 0.001 42.320", "Ga 0.000 4.008 42.320", "As 2.081 0.001 43.848", "As 6.089 4.008 43.848", "As 5.933 0.001 43.847", "As 1.925 4.008 43.847", "Ga 2.003 2.005 45.261", "Ga 6.011 6.012 45.262", "Ga 2.003 6.012 45.261", "Ga 6.010 2.004 45.261", "As 4.007 1.928 46.675", "As 0.000 5.936 46.675", "As 4.007 6.088 46.675", "As 0.000 2.080 46.675", "In 0.000 0.001 48.206", "In 4.008 4.008 48.207", "Ga 4.007 0.001 48.199", "Ga 0.000 4.008 48.199", "As 2.085 0.001 49.730", "As 6.093 4.008 49.730", "As 5.930 0.000 49.729", "As 1.923 4.008 49.730", "Ga 2.004 2.004 51.143", "Ga 6.011 6.012 51.143", "Ga 2.004 6.011 51.143", "Ga 6.011 2.004 51.143", "As 4.007 1.939 52.557", "As 0.000 5.947 52.557", "As 4.007 6.076 52.557", "As 0.000 2.068 52.557", "In 0.000 0.000 54.111", "In 4.007 4.007 54.112", "Ga 4.007 0.000 54.058", "Ga 0.000 4.007 54.058", "As 2.108 0.000 55.610", "As 6.115 4.007 55.610", "As 5.906 0.000 55.609", "As 1.899 4.008 55.610", "Ga 2.003 2.004 57.019", "Ga 6.011 6.011 57.019", "Ga 2.003 6.011 57.019", "Ga 6.010 2.004 57.019"], "doped": ["As 4.000 2.018 0.706", "As -0.007 6.025 0.706", "As 4.000 5.976 0.706", "As -0.007 1.969 0.706", "Ga 0.006 -0.011 2.138", "Ga 4.013 3.996 2.138", "Ga 4.012 -0.012 2.093", "Ga 0.005 3.996 2.093", "As 2.023 -0.015 3.526", "As 6.030 3.992 3.526", "As 6.010 -0.015 3.525", "As 2.003 3.992 3.525", "Ga 2.026 1.987 4.934", "Ga 6.033 5.995 4.935", "Ga 2.026 5.994 4.935", "Ga 6.033 1.987 4.935", "As 4.033 1.986 6.345", "As 0.026 5.994 6.345", "As 4.033 5.988 6.345", "As 0.026 1.980 6.344", "Ga 0.039 -0.021 7.756", "Ga 4.046 3.986 7.757", "Ga 4.046 -0.021 7.752", "Ga 0.039 3.986 7.751", "As 2.047 -0.025 9.165", "As 6.055 3.982 9.163", "As 6.053 -0.025 9.164", "As 2.045 3.982 9.164", "Ga 2.059 1.977 10.574", "Ga 6.067 5.984 10.572", "Ga 2.059 5.984 10.573", "Ga 6.067 1.978 10.573", "As 4.067 1.974 11.983", "As 0.059 5.980 11.984", "As 4.067 5.980 11.981", "As 0.059 1.974 11.985", "Ga 0.071 -0.032 13.393", "Ga 4.080 3.977 13.392", "Ga 4.081 -0.032 13.389", "Ga 0.071 3.976 13.395", "As 2.082 -0.037 14.798", "As 6.085 3.973 14.806", "As 6.086 -0.036 14.803", "As 2.081 3.973 14.803", "Ga 2.096 1.964 16.206", "Ga 6.098 5.976 16.216", "Ga 2.094 5.977 16.211", "Ga 6.098 1.966 16.213", "As 4.097 1.960 17.624", "As 0.095 5.973 17.621", "As 4.097 5.974 17.629", "As 0.097 1.960 17.613", "Ga 0.107 -0.038 19.029", "Ga 4.107 3.964 19.031", "Ga 4.110 -0.039 19.043", "Ga 0.114 3.962 19.019", "As 2.105 -0.041 20.454", "As 6.129 3.953 20.418", "As 6.127 -0.041 20.444", "As 2.108 3.961 20.447", "Ga 2.116 1.961 21.869", "Ga 6.150 5.948 21.822", "Ga 2.117 5.964 21.859", "Ga 6.139 1.968 21.850", "As 4.140 1.963 23.256", "As 0.111 5.948 23.272", "As 4.157 5.947 23.221", "As 0.114 1.971 23.291", "Ga 0.105 -0.057 24.668", "Ga 4.140 3.972 24.662", "Ga 4.196 -0.072 24.616", "Ga 0.128 3.968 24.731", "As 2.180 -0.113 25.962", "As 6.106 3.965 26.126", "As 6.135 -0.041 26.121", "As 2.172 3.965 26.106", "Ga 2.271 1.847 27.354", "Ga 6.106 5.965 27.545", "Ga 2.187 6.012 27.497", "Ga 6.141 1.970 27.560", "As 4.088 1.912 28.967", "As 0.154 6.007 28.868", "As 4.117 6.098 29.021", "As 0.304 1.902 28.714", "In 0.018 0.028 30.533", "In 3.776 4.023 30.557", "Ga 4.041 0.025 30.552", "Ga 0.429 3.934 30.033", "As 2.081 0.027 32.079", "As 5.061 4.134 32.877", "As 5.936 0.083 32.122", "As 1.655 4.036 32.111", "Ga 1.880 2.012 33.526", "Ga 5.927 6.198 33.683", "Ga 1.924 6.066 33.530", "Ga 5.810 1.996 33.724", "As 3.785 1.866 35.097", "As -0.054 5.991 35.001", "As 3.861 6.198 35.062", "As -0.113 2.117 34.981", "In -0.132 0.052 36.538", "In 3.880 4.040 36.494", "Ga 3.755 0.016 36.672", "Ga -0.104 4.044 36.519", "As 1.864 0.032 38.170", "As 5.967 4.037 38.027", "As 5.786 0.029 38.056", "As 1.814 4.043 38.057", "Ga 1.868 2.066 39.508", "Ga 5.889 6.034 39.457", "Ga 1.856 6.013 39.511", "Ga 5.893 2.038 39.457", "As 3.896 1.959 40.879", "As -0.144 5.940 40.903", "As 3.891 6.109 40.877", "As -0.137 2.125 40.898", "In -0.105 0.026 42.397", "In 3.909 4.034 42.407", "Ga 3.906 0.024 42.395", "Ga -0.126 4.030 42.433", "As 1.983 0.019 43.917", "As 5.975 4.026 43.950", "As 5.832 0.019 43.923", "As 1.825 4.026 43.925", "Ga 1.915 2.020 45.329", "Ga 5.919 6.036 45.340", "Ga 1.915 6.030 45.329", "Ga 5.917 2.014 45.341", "As 3.917 1.937 46.744", "As -0.084 5.951 46.740", "As 3.918 6.104 46.743", "As -0.084 2.091 46.739", "In -0.064 0.013 48.265", "In 3.941 4.021 48.262", "Ga 3.935 0.012 48.262", "Ga -0.068 4.019 48.254", "As 2.020 0.006 49.787", "As 6.030 4.014 49.779", "As 5.866 0.006 49.779", "As 1.858 4.014 49.779", "Ga 1.952 2.011 51.188", "Ga 5.960 6.017 51.185", "Ga 1.951 6.014 51.188", "Ga 5.960 2.008 51.185", "As 3.961 1.942 52.594", "As -0.048 5.948 52.594", "As 3.961 6.076 52.593", "As -0.048 2.070 52.593", "In -0.027 0.001 54.141", "In 3.981 4.008 54.142", "Ga 3.977 0.000 54.084", "Ga -0.031 4.007 54.086", "As 2.084 -0.005 55.631", "As 6.091 4.002 55.633", "As 5.881 -0.005 55.630", "As 1.873 4.002 55.630", "Ga 1.992 1.998 57.032", "Ga 6.000 6.006 57.033", "Ga 1.992 6.004 57.032", "Ga 5.999 1.996 57.033", "Cl 6.458 3.228 30.733"]}, "notes_on_the_results": {"warnings": ["A form of the main sites' sort that r²SCAN puts up to 0.6 eV lower was set aside, in which an atom beside Cl bonds to one beside its copy in the next cell. Where such forms were tried in a wider cell of bulk-like Si, they didn't survive."]}, "run_times": ["r²SCAN relaxation in our DFT code, 42 runs (160 to 161 atoms): 259 to 1,209 s each on 16 vCPUs (AMD EPYC, Intel Xeon).", "search of the dopant's sites with the learned potential PET-MAD (160 atoms): 245 s on 16 vCPUs (Intel Xeon).", "r²SCAN relaxation in our DFT code, 9 runs (161 atoms): 622 to 2,969 s each on 32 vCPUs (AMD EPYC).", "r²SCAN single point in our DFT code, 6 runs (161 atoms): 591 to 1,033 s each on 60 vCPUs (Intel Xeon).", "r²SCAN single point in our DFT code, 5 runs (160 to 161 atoms): 256 to 470 s each on 32 vCPUs (AMD EPYC).", "HSE06 single point in our DFT code, 2 runs (160 atoms): 216 to 228 s each on 32 vCPUs (AMD EPYC).", "HSE06 single point in our DFT code, 6 runs (161 atoms): 259 to 466 s each on 60 vCPUs (AMD EPYC, Intel Xeon).", "r²SCAN single point in our DFT code, 8 runs (160 to 161 atoms): 93 to 318 s each on 16 vCPUs (AMD EPYC).", "r²SCAN band edges of a bulk crystal in our DFT code, 4 runs (2 to 8 atoms): 2 to 16 s each on 16 vCPUs (AMD EPYC).", "HSE06 band edges of a bulk crystal in our DFT code, 2 runs (2 to 8 atoms): 8 to 35 s each on 16 vCPUs (AMD EPYC)."]}